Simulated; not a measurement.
{"formula": "MgSnN2", "space_group": "Pna2_1", "property": "Bader charges", "method": {"name": "r²SCAN, with Bader's analysis of the density", "program": "our DFT code", "known_error": "In our tests on over 100 crystals, our DFT code's and VASP's mean charges of an element differed by 0.01 e in the median, and by about 0.3 e at most, in perchlorates, where our DFT code's match a calculation with all the electrons."}, "notes": ["A Bader charge is not an oxidation state: in a salt it's usually smaller, and in an alloy it also counts how the atoms share the space.", "Our own script averages the atoms' charges, and gives any maximum of the density on a bond between two like atoms of a non-metal or metalloid to those atoms.", "The values leave out spin–orbit coupling.", "The remaining notes are on the crystal's structure and ground state.", "The gap in r²SCAN is typically 20 to 30% too narrow, by our tests."], "structure": {"cell": {"a": 5.913, "b": 6.878, "c": 5.477}, "sites": [["Mg", "4a", 0.0831, 0.1245, 0], ["Sn", "4a", 0.0834, 0.6257, 0.0029], ["N", "4a", 0.0788, 0.622, 0.3821], ["N", "4a", 0.0852, 0.1276, 0.3844]], "relaxed_in": "r²SCAN", "starting_structure": "a calculated one from the Materials Project"}, "values": {"mean_charges_e": {"Mg": 1.7, "Sn": 1.99, "N": -1.85}, "mean_basin_volumes_Å3": {"Mg": 5.4, "Sn": 14.2, "N": 18.1}}, "ground_state": {"method": "r²SCAN", "program": "our DFT code", "energy_above_hull_meV_per_atom": 0, "magnetic_order": "none"}, "run_times": {"this_property": ["Our DFT code, r²SCAN single point with Bader charges (16 atoms, 160 k-points): 27 s on 4 vCPUs (AMD EPYC)."]}}